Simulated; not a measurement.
{"step": "SiHCl3* → SiCl3* + H*", "face": "Mo₃Si(110)", "about": "Part of a network of reactions for the thermal atomic layer deposition of Mo3Si on itself. The slab was cut from the crystal at rev-vdW-DF2's lattice (a = 4.891 Å), and is 6.7 Å thick, with its lowest 44% of atoms held and Si outermost. In rev-vdW-DF2 it had the lowest surface energy of 15 endings of 5 low-index faces that aren't polar, each in its smallest cell, at chemical potentials midway between those of the film's equilibria with its two neighbouring solids. In rev-vdW-DF2's tests of this slab with Cl, CO and an adatom, a finer k-mesh than the energies' moved an energy of adsorption by up to 0.008 eV (0.5%), a wider cell (where the site was the same) by 0.005 eV (0.3%), and more held layers by 0.05 eV (3.1%), where the percentages are of those energies' mean size.", "method": "Plane-wave PAW DFT in our DFT code. rev-vdW-DF2 made the structures and vibrations, from starts that learned potentials proposed, and r²SCAN+rVV10, optB88-vdW and RPBE are single points on those structures. optB88-vdW is close kin to rev-vdW-DF2, so their agreement shows little, and RPBE has no dispersion, so it binds large fragments too weakly. A star marks what is adsorbed. Each fragment is alone in its cell on a clean face, where a film that grows is crowded and rough. Energies are electronic, with no zero-point energy unless they say so. The slab is Mo48Si24, with its lowest 32 atoms held, in a cell of 1.35 nm² by 25 Å, with a dipole correction. Its k-mesh is 2×2 shifted for structures and 3×3 shifted for energies, which are extrapolated from a Gaussian smearing of 0.2 eV. Each energy had a search for lower electronic states. rev-vdW-DF2's also tested for a magnet, and the other methods have spin only where it found one. Wavenumbers are with the slab held still, so by the reduced mass the stretch of a bond to one of its atoms is too low, by up to about half where that atom is much the lighter. Reactants and products are each at their lowest found, and apart, from runs that aren't among those timed here. For a metal complex that any cycle doses, a whole silane, H2, O2, O3 and N2O, that is only among the forms in which it lands from the gas. Free molecules and solids were relaxed in rev-vdW-DF2 too, in cells and meshes of their own, and each method has one cutoff for them and the slab. Atoms count as bonded within 1.22 times the sum of their covalent radii plus 0.1 Å, and hollows of different stacking aren't told apart.", "search": "The learned potential PET-MAD began 18 scans and 40 guesses with the bonds half made, and refined the lowest, which it also tried at 24 other places. Another learned potential climbed from 32 copies of the lowest tops. DFT tried 3 of the lowest paths, and a lower one may exist. Moves between sites and conformers are taken to be faster than the step. One calculator jumped between all these structures, which is the likely cause of any warning on its trajectory's energy.", "known_errors": ["Against 15 barriers of small molecules on Ru, Rh, Ir and NiAl, derived from measurements (three are those of functionals that match molecular beams, one of them RPBE), the mean absolute error was 0.41 eV (46% of the mean size) in rev-vdW-DF2, 0.50 (55%) in r²SCAN+rVV10, 0.35 (39%) in optB88-vdW and 0.16 (18%) in RPBE. On average rev-vdW-DF2 put the 7 from the gas 0.56 eV (77%) too low, the 5 splittings on the surface 0.29 eV (31%) too low and the 3 recombinations 0.28 eV (22%) too high. In rev-vdW-DF2, 29 differences between them of over 0.2 eV (0.87 on average) were 58% off, and 86% had the right sign. So rev-vdW-DF2 missed our pass mark (0.2 eV and 25%, with differences under 50% off and 85% right in sign). RPBE met it. Trends between faces are barely tested. No measured case had a halogen, a precursor or a large ligand, or was on Mo or a silicide.", "A random 162 steps were searched again on PET-MAD alone, about three times as hard and from another seed. In rev-vdW-DF2 its top was over 0.1 eV lower (about 14% of a typical barrier) in 24, and that much higher in 11. Only 10 of the lower ones were converged saddles that lead to the products, and those were at most 0.5 eV lower.", "As a test of the program alone, VASP made r²SCAN+rVV10 single points on the same structures for 1099 steps of smaller fragments without spin. Its barriers differed from our DFT code's by a mean 0.004 eV (0.6% of their mean size), and by at most 0.03."], "outcome": "The top is a saddle that was converged on DFT's forces, with a negative curvature along its mode. DFT relaxations from its two sides gave the structures before and after it. Those could stop at 0.05 eV/Å, so either may be a shelf and no true minimum. The saddle's mode hardly changes the reacting Si–H distance, so it's mainly another motion, such as a turn, a slide or an approach to the slab.", "top_above_the_reactants_eV": {"rev-vdW-DF2": -0.01, "r²SCAN+rVV10": -0.01, "optB88-vdW": 0.02, "RPBE": 0.09, "range": "0.10 eV, of values near zero (0.03 eV without RPBE)"}, "top_above_the_free_molecule_eV": {"rev-vdW-DF2": -0.49, "r²SCAN+rVV10": -0.53, "optB88-vdW": -0.54, "RPBE": 0.29, "range": "0.83 eV, 179% of their mean size (0.05 eV without RPBE)", "signs": "differ, but only by RPBE's"}, "reaction_energy_eV": {"rev-vdW-DF2": -0.91, "r²SCAN+rVV10": -0.84, "optB88-vdW": -0.79, "RPBE": -0.56, "range": "0.35 eV, 45% of their mean size (0.12 eV without RPBE)", "signs": "agree"}, "rates": {"about": "By transition-state theory, at kT/h over the highest in free energy of the top and the two sides, with no tunnelling, diffusion or count of equivalent paths. Where two fragments meet, a constant is per site, and is to be multiplied by both coverages. The adsorbate's atoms vibrate harmonically on a rigid slab, with imaginary modes and those under 50 cm⁻¹ raised to that, which understates the entropy of what is loosely bound.", "°C": [200, 300, 400], "forward": {"rev-vdW-DF2_zero_point_change_to_the_top_eV": -0.01, "rev-vdW-DF2_prefactor_over_the_top_at_300_°C_per_s": "1.0e+12", "log10_rate_constant_per_s": {"rev-vdW-DF2": [12.1, 12.1, 12.1], "r²SCAN+rVV10": [12.2, 12.2, 12.2], "optB88-vdW": [11.9, 11.9, 11.9], "RPBE": [11.1, 11.3, 11.4], "range": [1.1, 0.9, 0.8], "range_without_RPBE": [0.3, 0.3, 0.3]}}, "backward": {"rev-vdW-DF2_zero_point_change_to_the_top_eV": 0.01, "rev-vdW-DF2_prefactor_over_the_top_at_300_°C_per_s": "9.6e+12", "log10_rate_constant_per_s": {"rev-vdW-DF2": [3.1, 4.9, 6.1], "r²SCAN+rVV10": [4.0, 5.6, 6.7], "optB88-vdW": [4.1, 5.7, 6.8], "RPBE": [5.9, 7.2, 8.0], "range": [2.8, 2.3, 1.9], "range_without_RPBE": [1.0, 0.8, 0.7]}}, "from_the_gas": {"about": "Of an ideal gas that is trapped at every collision, and then either leaves or takes this step, on 15 sites a nm².", "collisions_per_site_and_s_at_10_Pa": [6900.0, 6300.0, 5800.0], "log10_chance_per_collision": {"rev-vdW-DF2": [-0.1, -0.2, -0.5], "r²SCAN+rVV10": [0.0, -0.1, -0.3], "optB88-vdW": [0.0, -0.1, -0.3], "RPBE": [-7.5, -6.8, -6.2], "range": [7.5, 6.7, 5.9], "range_without_RPBE": [0.1, 0.1, 0.2]}}}, "in_rev-vdW-DF2": {"apart": {"SiHCl3*": "H to 1 Mo", "SiCl3*": "Si to 1 Mo; Cl to 1 Mo", "H*": "H to 3 Mo"}, "along_the_path": {"before": {"eV_against_the_top_on_the_structures_mesh": -0.01, "parting_Si2–H3_Å": 1.51, "bonded": "H to 1 Mo"}, "top": {"eV_against_the_top_on_the_structures_mesh": 0.0, "parting_Si2–H3_Å": 1.53, "bonded": "H to 1 Mo"}, "after": {"eV_against_the_top_on_the_structures_mesh": -0.84, "parting_Si2–H3_Å": 2.25, "bonded": "Si to 1 Mo; H to 1 Mo and 1 Si; Cl to 1 Mo"}}, "at_the_top": {"bonds_to_the_slab_Å": {"H3–Mo(s)": [1.92]}, "own_bonds_Å": {"Cl1–Si2": 2.05, "Si2–H3": 1.53, "Si2–Cl4": 2.04, "Si2–Cl5": 2.04}, "bader_charge_e": -0.1, "bader_charges_e": {"Cl1": -0.72, "Si2": 2.73, "H3": -0.64, "Cl4": -0.74, "Cl5": -0.73}, "work_function_eV": {"clean": 4.7, "with_it": 4.68}, "d_band_centre_of_the_bonded_atoms_when_clean_eV": -0.28, "largest_move_of_a_slab_atom_Å": 0.1, "wavenumbers_cm-1": "41i 21 23 32 77 97 166 170 202 405 434 559 575 925 1950", "structure_Å": "Cl1 0.00 0.00 3.95; Si2 1.46 -0.71 2.69; H3 0.82 -0.23 1.38; Cl4 1.68 -2.70 3.08; Cl5 3.20 0.30 3.07; Mo(s) 1.01 -0.61 -0.49"}}, "notes": ["SiHCl3* is taken as it lands from the gas, with no full bond from its Si to the slab. A form with one may be much lower, and may be the one in which it lands on another face.", "In RPBE the reactant lies above the free molecule at this structure, so that method's rates here mean little."], "run_times": ["a search for a fragment's poses with the learned potential PET-MAD (77 atoms): 608 s on 16 vCPUs (AMD EPYC).", "a search for a step's saddles with the learned potential PET-MAD (77 atoms): 892 s on 16 vCPUs (AMD EPYC).", "rev-vdW-DF2 search for a saddle and its ends in our DFT code, with the learned potential PET-MAD choosing the steps, 2 runs (77 atoms): 431 to 890 s each on 16 vCPUs (AMD EPYC).", "rev-vdW-DF2 relaxation of a slab in our DFT code (72 atoms): 31 s on 16 vCPUs (AMD EPYC).", "rev-vdW-DF2 single point on a slab in our DFT code, with a search for lower electronic states, 3 runs (72 to 77 atoms): 15 to 374 s each on 16 vCPUs (AMD EPYC).", "r²SCAN+rVV10 single point on a slab in our DFT code, with a search for lower electronic states, 2 runs (72 to 77 atoms): 108 to 205 s each on 16 vCPUs (AMD EPYC).", "optB88-vdW single point on a slab in our DFT code, with a search for lower electronic states, 2 runs (72 to 77 atoms): 43 to 82 s each on 16 vCPUs (AMD EPYC).", "RPBE single point on a slab in our DFT code, with a search for lower electronic states, 2 runs (72 to 77 atoms): 35 to 56 s each on 16 vCPUs (AMD EPYC).", "searches for saddles and their ends with a learned potential, and not DFT (77 atoms): 17 s on one shared H100.", "rev-vdW-DF2 force constants of an adsorbate by finite differences in our DFT code (77 atoms): 555 s on 16 vCPUs (AMD EPYC)."]}